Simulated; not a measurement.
{"formula": "LiFeSiO4", "space_group": "Pc", "property": "piezoelectric response", "method": {"name": "r²SCAN+U (U = 2.5 eV on Fe), from the Berry phases and stresses of strained cells, the Born charges and the vibrations at Γ, at 0 K, with those charges from Berry phases, and with the electronic permittivity in HSE06, in its magnetic order", "program": "dft", "known_error": "In our tests of r²SCAN on three crystals like wurtzite, d₃₃ was 2 to 20% from the measured one, and a soft crystal's coefficients, or those whose electrons' and atoms' parts largely cancel, can be much further off; none of those tests was on a magnet."}, "notes": ["Perturbation theory here doesn't take r²SCAN with spin, so the electronic permittivity, on which k² and g rest in part, is HSE06's. In our tests HSE06's electronic permittivity was 5% below the measured one in MnO, and 7 to 25% below PBEsol+U's in four oxides.", "The coefficients are the independent ones of one domain, in Voigt's notation, with x along a and y in the plane of a and b. e is for a held strain, and d for a free crystal. Both change sign in the inverted crystal.", "The remaining notes are on the crystal's structure and ground state.", "In our tests on oxides, the gap in r²SCAN with a U missed measured ones by 0.5 eV on average, and was about as often too wide as too narrow.", "r²SCAN+U can choose the wrong magnetic order, or give one to a crystal that really has none."], "values": {"largest_longitudinal_e_C_per_m2": 0.71, "largest_longitudinal_d_pC_per_N": 8.4, "largest_shear_d_pC_per_N": 11.9, "size_of_hydrostatic_d_pC_per_N": 2.7, "largest_longitudinal_g_mV_m_per_N": 129, "largest_thickness_coupling_k2_percent": 7.7, "largest_shear_thickness_coupling_k2_percent": 6.7, "largest_clamped_film_e31f_C_per_m2": 0.49, "largest_harvesting_figure_GPa": 3.7, "e_C_per_m2": {"e11": -0.71, "e12": 0.2, "e13": 0.24, "e15": 0.05, "e24": -0.04, "e26": 0.17, "e31": 0.08, "e32": -0.05, "e33": 0.05, "e35": 0.14}, "d_pC_per_N": {"d11": -8.4, "d12": 4.1, "d13": 1.5, "d15": 1.2, "d24": -2.2, "d26": 9.4, "d31": 1.0, "d32": -0.8, "d33": 0.1, "d35": 4.2}, "elastic_constants_GPa": {"C11": 104, "C12": 26.4, "C13": 35.6, "C22": 86.1, "C23": 45.2, "C33": 226, "C44": 16.5, "C55": 32.5, "C66": 18.3, "C15": -0.8, "C25": -1.8, "C35": 5.8, "C46": -0.4}}, "structure": {"cell": {"a": 4.966, "b": 5.541, "c": 7.764, "beta": 128.98}, "sites": [["Li", "2a", 0, 0.1655, 0], ["Fe", "2a", 0.2467, 0.336, 0.7478], ["Si", "2a", 0.7453, 0.3321, 0.251], ["O", "2a", 0.036, 0.1756, 0.473], ["O", "2a", 0.4001, 0.3614, 0.2317], ["O", "2a", 0.6331, 0.2065, 0.0235], ["O", "2a", 0.8987, 0.3979, 0.772]], "relaxed_in": "r²SCAN+U (U = 2.5 eV on Fe)", "starting_structure": "a calculated one from the Materials Project"}, "ground_state": {"method": "r²SCAN+U", "program": "dft", "energy_above_hull_meV_per_atom": 82, "magnetic_order": "antiferromagnetic"}, "notes_on_the_results": {"notes": ["The longitudinal e is largest in size along (x, y, z) = (−1.00, 0.00, 0.06), at +0.71 C/m². Of that, −0.48 comes from the electrons with the atoms held, and +1.19 from the atoms' shifts.", "A plate's most nearly longitudinal thickness vibration has a coupling k² of up to 7.7%, with the plate's normal along (x, y, z) = (−1.00, 0.00, 0.05). Along it, the static permittivity with the cell held is 6.6, and the stiffness against stretching is 104 GPa. A shear thickness vibration's k² is up to 6.7%, with the normal along (x, y, z) = (−0.76, 0.62, 0.18). Its motion is along (x, y, z) = (0.52, 0.78, 0.34), with an e of 0.35 C/m² in size and a stiffness at zero field of 32.9 GPa. The static permittivity along that normal is 5.8.", "In a film that its substrate holds in the plane, the transverse coefficient e₃₁,f, which is the charge on its faces for a stretch in the plane, is up to 0.49 C/m² in size, with the film's normal along (x, y, z) = (−1.00, 0.00, 0.03). With that normal, e₃₁,f is −0.49 C/m² for a stretch along (x, y, z) = (0.03, 0.00, 1.00), against −0.38 for one across that. Of the −0.49, +0.31 comes from the electrons with the atoms held, and −0.80 from the atoms' shifts. The harvesting figure e₃₁,f²/ε is up to 3.7 GPa, with the normal along (x, y, z) = (−1.00, 0.00, 0.03), where the film's relative permittivity is 7.1.", "In size, the largest longitudinal d is 8.4 pC/N, along (x, y, z) = (−1.00, 0.00, 0.06). The largest voltage coefficient g of a plate with electrodes on its faces, which is d over the free crystal's permittivity, both along its normal, is 129 mV m/N, along (x, y, z) = (−1.00, 0.00, 0.05). The largest shear coefficient of any cut is 11.9 pC/N in size, with the field along (x, y, z) = (−0.85, 0.51, 0.15), and the shear in a plane that contains the field. The hydrostatic coefficient, which is the polarisation that an equal pressure on all sides gives, is 2.7 pC/N in size.", "For comparison, the crystal was relaxed again and calculated wholly in PBEsol, with a U of 3.5 eV on Fe. Its volume there is 0.7% larger. Its gap on the k-mesh is then 2.71 eV. That gives a largest longitudinal e of 0.70 C/m² and d of 9.3 pC/N. That relaxation, and any run in PBEsol with phonons or Berry phases, count in this record's times, but not in its values.", "The remaining notes are on the crystal's structure and ground state.", "Another structure of this formula, one from the Materials Project in space group R3, lies 62 meV per atom below the crystal."]}, "run_times": {"this_property": ["r²SCAN+U finite-difference Γ-point phonons with their ground state (28 atoms, 32 k-points, spin-polarised): 5.3 min on 16 vCPUs (AMD EPYC).", "r²SCAN+U single point with Berry-phase polarisation, 52 runs (28 atoms, spin-polarised): from 9 s (36 k-points) to 20 s (80 k-points) on 16 vCPUs, summing to 13 min.", "HSE06 single point (28 atoms, 8 k-points, spin-polarised): 27 s on 16 vCPUs (AMD EPYC).", "HSE06 DFPT permittivity and Born charges with their ground state (28 atoms, 8 k-points, further k-points of its own for the field's response, spin-polarised): 3.9 min on 16 vCPUs (AMD EPYC).", "PBEsol+U single point (28 atoms, 32 k-points, spin-polarised): 13 s on 4 vCPUs (AMD EPYC).", "PBEsol+U single point (28 atoms, 120 k-points, spin-polarised): 17 s on 16 vCPUs (AMD EPYC).", "PBEsol+U relaxation (28 atoms, 32 k-points, spin-polarised, 4 steps): 13 s on 16 vCPUs (AMD EPYC).", "PBEsol+U single point with band energies, 2 runs (28 atoms, 120 k-points, spin-polarised): 23 s (bands at 18 k-points) and 43 s (bands at 92 k-points) on 16 vCPUs (AMD EPYC).", "PBEsol+U DFPT Γ-point phonons, permittivity and Born charges with their ground state (28 atoms, 48 k-points, further k-points of its own for the field's response, spin-polarised): 71 s on 16 vCPUs (AMD EPYC).", "PBEsol+U single point with Berry-phase polarisation, 9 runs (28 atoms, 80 k-points, spin-polarised): 9 to 16 s each on 16 vCPUs (AMD EPYC), summing to 1.9 min.", "Together these used 7.2 vCPU-hours."]}}